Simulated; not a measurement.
{"formula": "Ag3TaS4", "space_group": "P-43m", "property": "infrared spectrum", "method": {"name": "r²SCAN+rVV10, from the harmonic vibrations at Γ and the Born charges, with the response to a field in r²SCAN", "program": "dft", "known_error": "In our tests of r²SCAN on 200 measured infrared and Raman lines of 41 crystals, half of the frequencies were within 1.6% and nine in ten within 7%, soft ones worst, but no intensity was compared with a measurement."}, "notes": ["By symmetry, the optical modes are A1 + E, seen in Raman spectra alone; 4T2, seen in both Raman and infrared spectra; and 2T1, seen in neither.", "Only a few kinds of bond are examined in naming a mode's motion, so it may also stretch others.", "The lines are at their harmonic, transverse frequencies. Stability away from Γ wasn't calculated. Intensities are areas, averaged over directions and for a mole of the formula as it's written. A relative one has the largest as 100, and is null where symmetry forbids the line. Only the main shares of the kinetic energy are given.", "The values leave out spin–orbit coupling.", "The remaining notes are on the crystal's structure and ground state.", "r²SCAN+rVV10 puts Cu's and Ag's filled d levels too high, so such a compound's gap is typically 0.6 to 1.1 eV too narrow, and can close."], "values": {"infrared_active_lines": 4, "strongest_line_cm-1": 373, "its_intensity_km_per_mol": 445, "total_intensity_km_per_mol": 509, "highest_polar_longitudinal_frequency_cm-1": 383, "lines": [{"frequency_cm-1": 37, "symmetry": "T1", "relative_intensity": null, "raman_active": false, "kinetic_energy": "Ag 90%"}, {"frequency_cm-1": 94, "symmetry": "T2", "relative_intensity": 0, "raman_active": true, "kinetic_energy": "Ag 73%, Ta 24%"}, {"frequency_cm-1": 124, "symmetry": "T2", "relative_intensity": 1, "raman_active": true, "kinetic_energy": "Ag 65%, Ta 25%"}, {"frequency_cm-1": 223, "symmetry": "T1", "relative_intensity": null, "raman_active": false, "kinetic_energy": "S 90%"}, {"frequency_cm-1": 259, "symmetry": "T2", "relative_intensity": 13, "raman_active": true, "kinetic_energy": "S 86%"}, {"frequency_cm-1": 274, "symmetry": "E", "relative_intensity": null, "raman_active": true, "kinetic_energy": "S 100%"}, {"frequency_cm-1": 373, "symmetry": "T2", "relative_intensity": 100, "raman_active": true, "kinetic_energy": "S 80%, Ta 18%", "motion": "stretches Ta–S"}, {"frequency_cm-1": 397, "symmetry": "A1", "relative_intensity": null, "raman_active": true, "kinetic_energy": "S 100%", "motion": "stretches Ta–S"}]}, "structure": {"cell": {"a": 6.015}, "sites": [["Ag", "3c", 0, 0.5, 0.5], ["Ta", "1b", 0.5, 0.5, 0.5], ["S", "4e", 0.2762, 0.2762, 0.2762]], "relaxed_in": "r²SCAN+rVV10", "starting_structure": "a calculated one, made by putting other elements into a structure from the Materials Project or the Crystallography Open Database and relaxing it with the learned potential PET-OMat"}, "ground_state": {"method": "r²SCAN+rVV10", "program": "dft", "energy_above_hull_meV_per_atom": 34, "magnetic_order": "none"}, "notes_on_the_results": {"notes": ["The Born charges, as means over directions and each element's atoms, are 0.45 for Ag, 2.21 for Ta and −0.89 for S. A line's dipole needn't follow from the mean Born charges, since their principal values run from −1.72 to −0.47 for S. A flat surface's strongest phonon polariton, at which the permittivity is −1, lies at 382 cm⁻¹."]}, "run_times": {"this_property": ["r²SCAN+rVV10 finite-difference Γ-point phonons with their ground state (8 atoms, 5×5×5 k-mesh): 33 s on 16 vCPUs (AMD EPYC).", "r²SCAN DFPT permittivity and Born charges with their ground state (8 atoms, 5×5×5 k-mesh, further k-points of its own for the field's response): 20 s on 4 vCPUs (AMD EPYC).", "Together these used 10 vCPU-minutes."]}}